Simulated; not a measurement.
{"formula": "Pd2HfF8", "space_group": "C2/m", "property": "band gap and magnetic moments under pressure", "method": {"name": "r²SCAN, from cells of slightly less and more volume with the shape and atoms relaxed, at 0 K", "program": "dft", "known_error": "In our tests of r²SCAN on nine mostly stiff crystals without moments, the gap's dE/d ln V was on average 1.0 eV from the measured one and its dE/dP 7 meV per GPa, though a soft crystal's error per GPa can be many times that, and those tests say nothing of a magnet's slopes."}, "notes": ["The slopes leave out spin–orbit coupling, which can change them.", "The remaining notes are on the crystal's structure and ground state.", "r²SCAN can choose the wrong magnetic order, or give one to a crystal that really has none."], "caution": "Some of these results are doubtful; see the notes after them.", "values": {"gap_slope_with_pressure_meV_per_GPa": null, "gap_slope_with_log_volume_eV": null, "least_direct_gap_slope_with_log_volume_eV": -0.06, "log_moment_slope_with_log_volume": 0.04, "hydrostatic_bulk_modulus_GPa": 34.2}, "structure": {"cell": {"a": 9.631, "b": 7.233, "c": 4.443, "beta": 96.59}, "sites": [["Pd", "4i", 0.377, 0, 0.7351], ["Hf", "2a", 0, 0, 0], ["F", "4i", 0.1534, 0, 0.7352], ["F", "4i", 0.3969, 0, 0.2407], ["F", "8j", 0.1057, 0.2013, 0.2388]], "relaxed_in": "r²SCAN", "starting_structure": "a calculated one from the Alexandria database"}, "ground_state": {"method": "r²SCAN", "program": "dft", "energy_above_hull_meV_per_atom": 69, "band_gap_eV": 2.15, "band_gap_with_spin_orbit_eV": 2.08, "magnetic_order": "antiferromagnetic"}, "notes_on_the_results": {"notes": ["With 2% less and more volume (steps of 0.02 in ln V), and the shape and atoms relaxed, in the same magnetic order, the pressure changes by +0.61 and −0.75 GPa, which is a bulk modulus of 34.2 GPa. Each 1% of volume changes a by 0.64%, b by 0.04% and c by 0.12%, and the angles too.", "The r²SCAN gap changes by −3 meV when squeezed and by −7 meV when stretched. Those make no single slope, as the top of the valence bands moves to another k-point when squeezed. The squeezed side alone gives a dE/d ln V of 0.16 eV and the stretched side −0.37, and neither counts as a result.", "The least direct gap changes by −2 meV when squeezed and by −5 meV when stretched, so its dE/d ln V is −0.06 eV and its dE/dP is 1.7 meV per GPa. The two sides differ, so that slope is rough.", "The integral of the spin density's size, which is 0.34 μB per atom, changes by −0.05% when squeezed and by +0.10% when stretched, so d ln m/d ln V is 0.04.", "Its elastic constants give a hydrostatic bulk modulus of 32.0 GPa instead, so the modulus and any slopes are rough.", "A slope of under 1 eV in the volume is within the method's error, so even its sign is unsure.", "The remaining notes are on the crystal's structure and ground state.", "Without a U, the gap in r²SCAN of a compound with moments on an open d shell can be several times too narrow."]}, "run_times": {"this_property": ["r²SCAN relaxation in a fixed cell, 11 runs (22 atoms, 144 k-points, spin-polarised): from 44 s to 2.8 min (both of those: 4 steps) on 16 vCPUs, summing to 20 min.", "r²SCAN single point with band energies, 3 runs (22 atoms, 144 k-points, bands at 39 k-points, spin-polarised): 22 to 40 s each on 16 vCPUs, summing to 85 s.", "Together these used 5.6 vCPU-hours."]}}